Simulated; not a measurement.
{"formula": "Y5RhTe4", "space_group": "I4/mmm", "property": "Bader charges", "method": {"name": "r²SCAN+rVV10, with Bader's analysis of the density", "program": "our DFT code", "known_error": "In our tests on over 100 crystals, our DFT code's and VASP's mean charges of an element differed by 0.01 e in the median, and by about 0.3 e at most, in perchlorates, where our DFT code's match a calculation with all the electrons."}, "notes": ["Sites are numbered by element in the order of the structure's list, and are given only where an element's atoms differ by 0.05 e or more.", "A Bader charge is not an oxidation state: in a salt it's usually smaller, and in an alloy it also counts how the atoms share the space.", "Our own script averages the atoms' charges, and gives any maximum of the density on a bond between two like atoms of a non-metal or metalloid to those atoms.", "Electrons between the atoms, as in an electride, count as an atom's unless the density has a maximum there.", "The values leave out spin–orbit coupling."], "values": {"mean_charges_e": {"Y": 1.64, "Rh": -2.23, "Te": -1.49}, "charges_of_unlike_sites_e": {"Y1": 1.75, "Y2": 1.59, "Y3": 1.63, "Te1": -1.42, "Te2": -1.57}, "mean_basin_volumes_Å3": {"Y": 17.0, "Rh": 35.4, "Te": 39.6}}, "structure": {"cell": {"a": 4.255, "c": 30.83}, "sites": [["Y", "2a", 0, 0, 0], ["Y", "4e", 0, 0, 0.2096], ["Y", "4e", 0, 0, 0.4178], ["Rh", "2b", 0, 0, 0.5], ["Te", "4e", 0, 0, 0.104], ["Te", "4e", 0, 0, 0.3095]], "relaxed_in": "r²SCAN+rVV10", "starting_structure": "a calculated one from the Alexandria database"}, "ground_state": {"method": "r²SCAN+rVV10", "program": "our DFT code", "energy_above_hull_meV_per_atom": 67, "magnetic_order": "none"}, "run_times": {"this_property": ["Our DFT code, r²SCAN+rVV10 single point with Bader charges (10 atoms, 324 k-points): 38 s on 4 vCPUs (AMD EPYC)."]}}